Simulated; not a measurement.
{"formula": "VCrC", "space_group": "P3m1", "property": "magnetic ground state among collinear orders", "method": {"name": "r²SCAN", "program": "dft", "known_error": "On metals of V to Ni other than oxides and halides in our tests, it told rightly whether a magnet has a net moment or is an antiferromagnet in 82 of 96, made strong magnets' net moments 14% too large on average, and gave moments to 13 of 22 that have no magnetic order. Its competing phases and elements may have used any of our builds. Put on one zero, their energies agreed within 0.13 meV per atom in nine of ten, but about one magnetic run in fifty ended in another state."}, "notes": ["The moments are spins alone, and a site's is that within a sphere whose radius is about 0.4 of its atom's shortest bond.", "r²SCAN puts the magnetic metals Cr, Fe and Co too low in energy beside many of their compounds, so one that has been made can seem unstable, most of all where that element is among its competing phases.", "Plain r²SCAN's moments in the antiferromagnetic metals that we tested were about right where the measured ones are large, but 1 to 2 μB too high where those are about 2 μB or less. Plain r²SCAN also gives moments, small or large, to many metals that have no magnetic order."], "caution": "Some of these results are doubtful; see the notes after them.", "values": {"magnetic_order": "antiferromagnetic", "kind_of_order_is_decided_in_this_method": true, "net_moment_μB_per_formula_unit": 0.0, "site_moments_μB": {"V": [0.13, -0.13], "Cr": [0.74, -0.74]}, "list_of_orders": [{"order": "the ground state's order (spins opposed in 2/3 of the Cr–Cr pairs at 2.85 Å, all at 4.34 Å and 2/3 at 4.94 Å)", "energy_meV_per_magnetic_atom": -8.7}, {"order": "spins opposed in 2/3 of the Cr–Cr pairs at 2.85 Å, none at 4.34 Å and 2/3 at 4.94 Å", "energy_meV_per_magnetic_atom": -5.9}, {"order": "spins opposed in 2/3 of the Cr–Cr pairs at 2.85 Å, all at 4.34 Å and 1/3 at 4.94 Å (0.6 μB on Cr)", "energy_meV_per_magnetic_atom": -2.2}, {"order": "parallel spins (0.5 μB on Cr)", "energy_meV_per_magnetic_atom": 0}]}, "structure": {"cell": {"a": 2.857, "c": 4.352}, "sites": [["V", "1a", 0, 0, 0], ["Cr", "1b", "1/3", "2/3", 0.4933], ["C", "1c", "2/3", "1/3", 0.7383]], "relaxed_in": "r²SCAN", "starting_structure": "a calculated one from the Alexandria database"}, "ground_state": {"method": "r²SCAN", "program": "dft", "energy_above_hull_meV_per_atom": 155}, "notes_on_the_results": {"notes": ["By their coarse meshes of k-points, the list's energies can be several meV off.", "Another structure of this formula, one from the Materials Project in space group P2_12_12, lies 26 meV per atom below the crystal.", "Spins are opposed in 2/3 of the Cr–Cr pairs at 2.86 Å. The spins form alternating (011) layers, 2.2 Å apart.", "This is the lowest state found from 18 collinear starts. The list's distances and energies, per Cr, are from rougher runs with fewer k-points, on the structure relaxed from parallel spins. With the two compared states relaxed and with the full k-points, this state lies 11.5 meV per Cr below parallel spins. The list leaves out further states, from +1.1 up.", "In its magnetic order, a distortion strains the crystal by up to 0.3%, which is averaged out in the structure that is given."]}}